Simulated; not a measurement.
{"formula": "AgIrS2", "space_group": "R-3m", "property": "relaxed structure and formation energy", "method": {"name": "r²SCAN", "program": "dft", "known_error": "On compounds other than oxides and halides in our tests, it missed measured formation enthalpies by 0.06 eV per atom and volumes by 1.6% on average. Its competing phases and elements may have used any of our builds. Put on one zero, their energies agreed within 0.13 meV per atom in nine of ten, but about one magnetic run in fifty ended in another state."}, "notes": ["A learned potential took the relaxation's first steps, and DFT finished it. No distortion of lower symmetry was looked for, except any that an order of spins or orbitals brings, so the crystal may be unstable against one.", "The values with spin–orbit coupling rest on a further run, with no atom moved. All the others leave it out.", "The hull is built from a list of measured and predicted phases of these elements, in the same method. Most of those were relaxed by a learned potential and then loosely by DFT, which in a few left the potential's cell as it was.", "In our tests the cohesive energies of 22 transition metals missed by 0.4 eV per atom on average, and a compound carries its elements' errors in proportion.", "The formation energy is relative to fcc Ag, fcc Ir and orthorhombic S₈.", "r²SCAN puts Cu's and Ag's filled d levels too high, so such a compound's gap is typically 0.6 to 1.1 eV too narrow, and can close."], "structure": {"cell": {"a": 3.571, "c": 21.307}, "sites": [["Ag", "3a", 0, 0, 0], ["Ir", "3b", 0, 0, 0.5], ["S", "6c", 0, 0, 0.1117]], "relaxed_in": "r²SCAN", "before_relaxation": {"source": "a calculated one from the Alexandria database", "space_group": "R-3m", "cell": {"a": 3.606, "c": 21.391}, "sites": [["Ag", "3a", 0, 0, 0], ["Ir", "3b", 0, 0, 0.5], ["S", "6c", 0, 0, 0.1124]]}}, "values": {"formation_energy_eV_per_atom": -0.395, "energy_above_hull_meV_per_atom": 0, "cohesive_energy_eV_per_atom": 4.37, "band_gap_eV": 1.07, "gap_is_direct": false, "least_direct_gap_eV": 1.33, "density_g_per_cm3": 7.71, "volume_Å3_per_atom": 19.61, "magnetic_order": "none", "formation_energy_with_spin_orbit_eV_per_atom": -0.396, "band_gap_with_spin_orbit_eV": 1.09, "least_direct_gap_with_spin_orbit_eV": 1.33, "dimensions_of_bonding": 3, "is_polar": false, "nearest_neighbours_Å": {"Ir–S": 2.37, "Ag–S": 2.38}, "neighbours": {"Ag": "2 S at 2.38 Å (180° apart)", "Ir": "6 S at 2.37 Å [IrS₆ octahedron, angles 82 to 98°]", "S": "3 Ir at 2.37 Å and 1 Ag at 2.38 Å"}, "shortest_distances_of_other_pairs_Å": {"Ag–Ag": 3.57, "Ir–Ir": 3.57}, "lowest_mixture_of_other_formulas": [{"formula": "AgIr4S8", "space_group": "C2/m", "share_of_atoms": 0.812, "formation_energy_eV_per_atom": -0.483, "structure_is_by_analogy": true}, {"formula": "Ag", "share_of_atoms": 0.188}], "energy_above_that_mixture_meV_per_atom": -3}, "notes_on_the_results": {"notes": ["Through its 6 S, Ir shares edges with 6 Ir. That count leaves out Ag.", "Another structure of this formula, one from Alexandria in space group P2_1/m, is level with the crystal, and has nearly the same volume.", "No moments survive from a start with parallel spins.", "The band gap is indirect, from a point near k = (0.01, 0.18, 1.28) to a point near k = (0, 0.3, 0.88). At their nearest, the two edges' k-points lie 0.26 Å⁻¹ apart. The least direct gap lies at a point near k = (0, 0.27, 0.96). Here k is in the reciprocal axes of the conventional cell."]}, "run_times": {"relaxation_and_ground_state": ["The learned potential PET-MAD, first guess at the structure, which DFT may not use (4 atoms): 17 s on 4 vCPUs (AMD EPYC).", "r²SCAN single point, 3 runs (4 atoms): from 5 s (196 k-points, spin-polarised) to 8 s (578 k-points) on 4 vCPUs (AMD EPYC), summing to 18 s.", "r²SCAN relaxation (4 atoms, 196 k-points, 4 steps): 8 s on 4 vCPUs (AMD EPYC).", "r²SCAN single point with band energies, 4 runs (4 atoms, 196 k-points): from 6 s (bands at 35 k-points) to 7 s (bands at 96 k-points) on 4 vCPUs (AMD EPYC), summing to 25 s.", "r²SCAN+SOC single point with band energies (4 atoms, 100 k-points, bands at 12 k-points): 7 s on 4 vCPUs (AMD EPYC).", "Together these used 5.0 vCPU-minutes."]}}